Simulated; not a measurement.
{"material": "amorphous SiO₂/largely crystalline HfO₂ with an oxide layer of 75% C and 25% Al", "family": "dipole layers between amorphous silica and largely crystalline hafnia", "design": {"dopant": "C", "codopant": "Al", "share": 25}, "added_cations_1e14_per_cm2": {"Al": 1.81, "C": 5.44}, "method": "Learned potentials made this structure. NEP89 quenched the two films, and PET-MAD relaxed them, and then, with every mass set to 25 u, melted the middle of the stack at 5000 K, held it at 3200 K for 4.5 ps, cooled it to 1400 K in 9 ps and then to 100 K, and relaxed it. r²SCAN at 500 eV (PAW, Γ point, dipole correction) then relaxed it for up to 12 steps, towards 0.12 eV/Å. Atoms tagged 0 stayed where the potentials put them, and those tagged 2 moved as one body. The undoped stacks' and crystalline oxides' values were calculated beforehand in the DFT code, with the same PAW files. A threshold shift is the vacuum step of a blank, which is the same stack with a layer of HfO₂, less this stack's. In trials with C alone, no chain of bonds joined the silica to the hafnia in 12 of 16 cells. The shift of such a cell is that of two separate faces with the oxide between them, and not of a bonded gate stack. About half of the carbon was free CO₂.", "check_against_measurements": "This method missed its check: for six elements, differences between mean shifts were 0.32 V off, where 0.25 was allowed and predicting no change gives 0.44. That supports a large change's direction, and not its size. The other quantities are unchecked. Measured with Al alone, in other stacks: +40 mV for each 10¹⁴/cm² (Suarez-Segovia et al., IEEE Electron Device Letters), and +0.12 V for 0.56 nm of its oxide (Zheng et al., IEEE Transactions on Electron Devices, 2022). No measured shift was compared for C.", "limits": "There is no silicon channel, gate metal or fixed charge, and the layer was put at the interface by hand. The potentials have no explicit long-range electrostatics. PET-MAD's energies favour large dipoles more than r²SCAN's do, so it probably exaggerates differences between layers. The slab's free faces can set its gap. The melt's height is fixed by an assumed volume for each oxide, which the added thickness mostly repeats.", "note": "This is one small glass. Its step scatters from glass to glass by 0.6 to 1.2 V, depending on the layer, so only the mean of many is a prediction. A state's shares are as the DFT code divides it among the atoms, and another division would give other shares.", "zero_of_the_shifts": "The blank only adds HfO₂ to HfO₂, which should shift nothing, yet its vacuum step lies 0.26 ± 0.05 V from that of the stack with no layer, for an unknown cause. So the zero of these shifts is unsure by about that much, and those from the blank were mostly more negative than the measured ones.", "threshold_shift_of_all_cells_V": {"mean": -0.354, "standard_error": 0.119, "cells": 121, "mean_from_the_stack_with_no_layer": -0.088}, "r2SCAN": {"vacuum_step_hafnia_less_silica_eV": -0.442, "slab_gap_eV": 4.423, "highest_filled_state_shares": {"O": 0.95, "Si": 0.0, "Hf": 0.03, "C": 0.01, "Al": 0.01}, "lowest_empty_state_shares": {"O": 0.4, "Si": 0.01, "Hf": 0.6, "C": 0.0, "Al": 0.0}, "threshold_shift_V": -0.66, "largest_force_left_eV_per_angstrom": 0.728, "dopants": {"Al": {"effective_coordination_number": 4.15, "oxygen_bond_angstrom": 1.792, "share_of_its_oxygens_on_Si": 0.11, "share_of_its_oxygens_on_Hf": 0.56}, "C": {"effective_coordination_number": 2.47, "oxygen_bond_angstrom": 1.222, "share_of_its_oxygens_on_Si": 0.0, "share_of_its_oxygens_on_Hf": 0.4}}, "Si_O_Si_bridges": 46, "oxygens_on_one_Si": 3, "O_O_bonds": 0}, "structure_from_the_learned_potentials": {"cell_angstrom": [10.5, 10.5, 30.0], "elements": "O Si O Si O O Si Si O Si O Si O O O O Si O O O O Si Si O O O Si O O O O O Si O O O O Si O O O O Si O O Si Si Si O O O Si O O Si O O O O O O Si Si O O O O O Si Si Si Si O O O O O Hf O Hf O Hf O O O O Hf O O O Hf O O O Hf Hf O O O O O Hf O O O Hf O O O O O Hf Hf Hf Hf Hf Hf O O Hf O O O O Hf Hf O Hf O O Hf O Hf O O O O Hf Hf Hf O O O O O O O O C C O C O O O O O C O O Al C Al O O O C", "tags": "11000111100000111010100001100110101010001001010000001100100111111111110012121112111122121221121111122122122212211212212221221212222211112212121111111111111111111111111", "positions_angstrom": [[2.223, 6.873, 16.684], [6.841, 2.387, 11.251], [5.775, 4.204, 5.605], [0.482, 7.724, 6.248], [7.397, 4.171, 7.615], [2.75, 3.842, 10.098], [5.455, 0.003, 10.826], [3.622, 9.015, 12.611], [6.739, 3.639, 12.243], [7.151, 4.893, 6.168], [1.87, 5.605, 8.484], [2.647, 4.184, 8.494], [4.549, 8.046, 6.506], [10.038, 4.964, 7.48], [6.955, 2.752, 9.685], [6.272, 5.675, 10.787], [5.997, 6.962, 9.903], [0.224, 9.252, 5.704], [7.454, 7.723, 9.867], [6.677, 8.81, 7.619], [5.528, 1.5, 11.414], [1.114, 0.074, 6.157], [10.056, 5.0, 5.849], [2.691, 8.866, 8.409], [0.391, 0.531, 7.525], [0.866, 4.54, 12.062], [2.65, 4.231, 11.651], [0.072, 7.45, 7.824], [1.223, 1.496, 5.375], [10.25, 5.95, 10.032], [0.174, 1.903, 12.305], [8.544, 4.627, 5.344], [3.49, 8.948, 9.836], [0.797, 4.043, 5.368], [2.568, 2.96, 12.65], [3.434, 2.932, 5.66], [6.813, 10.172, 9.958], [5.918, 7.465, 7.137], [4.088, 4.281, 7.759], [10.306, 6.548, 5.366], [3.954, 7.587, 13.297], [8.363, 1.619, 7.71], [0.286, 5.98, 8.504], [9.517, 3.514, 10.622], [2.669, 10.062, 6.21], [6.977, 5.221, 12.167], [9.507, 0.617, 8.332], [7.537, 9.067, 8.965], [5.611, 6.534, 8.43], [2.092, 7.518, 6.196], [8.942, 9.605, 8.437], [4.738, 3.371, 6.562], [8.155, 1.54, 11.684], [9.967, 1.088, 9.818], [7.131, 2.637, 8.1], [1.788, 3.089, 7.622], [8.623, 5.481, 12.132], [5.706, 2.26, 7.333], [6.842, 6.506, 6.2], [6.087, 5.945, 13.301], [4.234, 10.391, 9.758], [9.592, 1.95, 11.105], [4.44, 6.069, 13.472], [4.688, 7.866, 10.194], [3.671, 5.318, 12.176], [2.668, 8.867, 11.235], [5.081, 9.61, 12.125], [2.863, 9.956, 13.63], [1.003, 3.028, 13.089], [9.88, 4.955, 11.237], [1.808, 2.898, 5.984], [3.081, 8.616, 6.844], [10.037, 0.873, 16.586], [2.052, 9.017, 24.652], [9.014, 5.545, 20.98], [5.552, 9.015, 24.648], [5.503, 0.142, 21.106], [0.352, 6.945, 20.589], [9.199, 8.145, 20.542], [3.803, 2.618, 24.214], [1.986, 5.391, 21.05], [3.792, 1.083, 20.403], [10.017, 3.526, 17.526], [3.648, 5.292, 19.117], [3.805, 4.087, 22.823], [7.305, 4.086, 22.832], [5.814, 4.158, 19.257], [2.061, 6.574, 24.596], [8.401, 5.337, 15.766], [0.302, 4.09, 22.835], [7.302, 2.613, 24.218], [9.115, 0.409, 20.769], [5.299, 2.517, 20.327], [9.052, 6.573, 24.603], [5.723, 8.641, 18.259], [1.785, 4.259, 19.284], [5.034, 7.058, 17.391], [9.782, 9.769, 18.123], [2.035, 0.161, 21.031], [2.056, 3.766, 24.644], [7.306, 1.361, 22.632], [0.944, 2.628, 16.411], [3.811, 6.616, 22.638], [0.295, 1.364, 22.637], [4.12, 9.958, 18.956], [5.555, 5.205, 23.12], [0.3, 9.336, 22.838], [7.305, 6.614, 22.641], [7.16, 10.462, 19.086], [3.801, 9.336, 22.831], [9.05, 3.765, 24.652], [9.137, 4.331, 19.052], [3.721, 6.748, 20.543], [3.804, 7.867, 24.224], [0.506, 1.415, 20.528], [0.302, 7.869, 24.231], [9.052, 5.206, 23.128], [0.288, 5.714, 19.017], [5.554, 1.322, 24.584], [7.303, 7.866, 24.228], [3.801, 1.361, 22.632], [7.386, 5.468, 18.94], [7.305, 9.333, 22.833], [5.554, 6.572, 24.597], [3.911, 5.468, 16.871], [0.301, 2.618, 24.222], [2.259, 3.955, 17.303], [5.554, 10.449, 23.115], [0.305, 6.616, 22.646], [9.05, 9.017, 24.656], [2.051, 10.453, 23.121], [5.55, 3.764, 24.644], [7.378, 6.812, 20.422], [5.191, 10.435, 17.084], [2.078, 1.14, 15.825], [5.398, 7.832, 20.118], [2.051, 1.326, 24.588], [9.051, 10.453, 23.121], [7.071, 1.325, 20.481], [2.056, 5.206, 23.122], [2.341, 2.543, 20.169], [9.049, 1.323, 24.595], [10.461, 3.291, 20.179], [5.643, 5.43, 20.959], [0.299, 7.408, 12.621], [3.221, 8.877, 16.374], [0.62, 3.351, 14.566], [0.617, 1.021, 18.481], [10.331, 8.466, 12.722], [10.275, 0.372, 17.7], [3.979, 1.504, 18.217], [8.38, 6.454, 15.454], [7.575, 8.055, 18.739], [5.286, 4.157, 17.404], [8.225, 2.038, 14.683], [9.86, 9.52, 12.802], [1.218, 8.599, 15.607], [4.421, 0.352, 17.985], [4.021, 5.435, 14.864], [2.104, 7.841, 20.277], [2.348, 10.059, 15.271], [2.209, 8.053, 16.253], [8.601, 9.438, 19.404], [7.474, 10.383, 15.088], [8.355, 7.567, 15.132], [7.618, 2.988, 19.452], [7.856, 0.957, 14.894]]}, "structure_after_r2SCAN": {"cell_angstrom": [10.5, 10.5, 30.0], "elements": "O Si O Si O O Si Si O Si O Si O O O O Si O O O O Si Si O O O Si O O O O O Si O O O O Si O O O O Si O O Si Si Si O O O Si O O Si O O O O O O Si Si O O O O O Si Si Si Si O O O O O Hf O Hf O Hf O O O O Hf O O O Hf O O O Hf Hf O O O O O Hf O O O Hf O O O O O Hf Hf Hf Hf Hf Hf O O Hf O O O O Hf Hf O Hf O O Hf O Hf O O O O Hf Hf Hf O O O O O O O O C C O C O O O O O C O O Al C Al O O O C", "tags": "11000111100000111010100001100110101010001001010000001100100111111111110012121112111122121221121111122122122212211212212221221212222211112212121111111111111111111111111", "positions_angstrom": [[1.982, 6.923, 16.473], [6.846, 2.392, 11.246], [5.775, 4.204, 5.605], [0.482, 7.724, 6.248], [7.397, 4.171, 7.615], [2.739, 3.824, 10.089], [5.459, 0.015, 10.805], [3.628, 9.043, 12.599], [6.712, 3.646, 12.223], [7.151, 4.893, 6.168], [1.87, 5.605, 8.484], [2.647, 4.184, 8.494], [4.549, 8.046, 6.506], [10.038, 4.964, 7.48], [6.973, 2.756, 9.681], [6.273, 5.68, 10.78], [5.999, 6.965, 9.902], [0.224, 9.252, 5.704], [7.456, 7.723, 9.859], [6.677, 8.81, 7.619], [5.528, 1.512, 11.383], [1.114, 0.074, 6.157], [10.056, 5.0, 5.849], [2.691, 8.866, 8.409], [0.391, 0.531, 7.525], [0.861, 4.567, 12.004], [2.616, 4.265, 11.633], [0.072, 7.45, 7.824], [1.223, 1.496, 5.375], [10.221, 5.958, 10.013], [0.211, 1.916, 12.272], [8.544, 4.627, 5.344], [3.497, 8.957, 9.83], [0.797, 4.043, 5.368], [2.557, 3.034, 12.684], [3.434, 2.932, 5.66], [6.819, 10.181, 9.944], [5.918, 7.465, 7.137], [4.088, 4.281, 7.759], [10.306, 6.548, 5.366], [3.962, 7.622, 13.283], [8.363, 1.619, 7.71], [0.286, 5.98, 8.504], [9.51, 3.525, 10.609], [2.669, 10.062, 6.21], [6.959, 5.225, 12.17], [9.507, 0.617, 8.332], [7.537, 9.067, 8.965], [5.611, 6.534, 8.43], [2.092, 7.518, 6.196], [8.942, 9.605, 8.437], [4.738, 3.371, 6.562], [8.165, 1.564, 11.702], [9.956, 1.088, 9.818], [7.131, 2.637, 8.1], [1.788, 3.089, 7.622], [8.603, 5.48, 12.124], [5.706, 2.26, 7.333], [6.842, 6.506, 6.2], [6.044, 5.948, 13.284], [4.244, 10.397, 9.731], [9.6, 1.967, 11.103], [4.392, 6.085, 13.412], [4.694, 7.875, 10.176], [3.644, 5.38, 12.081], [2.675, 8.874, 11.221], [5.086, 9.619, 12.094], [2.864, 10.004, 13.583], [0.984, 3.058, 13.095], [9.864, 4.968, 11.227], [1.808, 2.898, 5.984], [3.081, 8.616, 6.844], [9.709, 0.911, 16.426], [1.835, 9.131, 24.469], [8.805, 5.65, 20.798], [5.336, 9.129, 24.465], [5.292, 0.242, 20.92], [0.119, 7.036, 20.404], [8.974, 8.247, 20.387], [3.586, 2.732, 24.031], [1.771, 5.514, 20.878], [3.572, 1.158, 20.224], [9.607, 3.594, 17.229], [3.432, 5.418, 18.945], [3.588, 4.201, 22.64], [7.088, 4.2, 22.649], [5.599, 4.26, 19.11], [1.844, 6.688, 24.414], [8.17, 5.991, 16.159], [0.085, 4.204, 22.653], [7.085, 2.727, 24.036], [8.899, 0.507, 20.581], [5.065, 2.582, 20.083], [8.835, 6.687, 24.421], [5.535, 8.733, 18.061], [1.582, 4.355, 19.173], [4.815, 7.158, 17.168], [9.653, 9.856, 18.038], [1.804, 0.254, 20.834], [1.839, 3.88, 24.461], [7.09, 1.475, 22.45], [0.652, 2.706, 16.309], [3.594, 6.729, 22.455], [0.078, 1.478, 22.455], [3.942, 10.026, 18.806], [5.338, 5.318, 22.937], [0.083, 9.45, 22.655], [7.089, 6.728, 22.458], [6.963, 10.554, 18.889], [3.584, 9.449, 22.648], [8.834, 3.878, 24.469], [8.903, 4.442, 18.805], [3.498, 6.878, 20.372], [3.587, 7.98, 24.042], [0.288, 1.516, 20.346], [0.085, 7.983, 24.049], [8.836, 5.319, 22.945], [0.07, 5.79, 18.829], [5.337, 1.435, 24.401], [7.086, 7.98, 24.045], [3.585, 1.474, 22.449], [7.152, 5.577, 18.775], [7.088, 9.447, 22.651], [5.337, 6.685, 24.415], [3.693, 5.54, 16.743], [0.084, 2.731, 24.039], [1.972, 4.005, 17.196], [5.337, 10.563, 22.932], [0.088, 6.73, 22.463], [8.834, 9.131, 24.473], [1.834, 10.567, 22.938], [5.333, 3.877, 24.462], [7.168, 6.908, 20.258], [4.928, 10.505, 16.895], [1.681, 1.227, 15.496], [5.184, 7.916, 19.907], [1.834, 1.439, 24.406], [8.834, 10.567, 22.939], [6.856, 1.416, 20.289], [1.839, 5.32, 22.939], [2.125, 2.638, 20.055], [8.832, 1.436, 24.412], [10.257, 3.38, 19.901], [5.416, 5.532, 20.792], [0.276, 7.363, 12.568], [2.818, 9.019, 16.378], [0.438, 3.521, 14.473], [0.391, 1.199, 18.245], [10.415, 8.455, 12.719], [10.039, 0.47, 17.536], [3.614, 1.521, 17.991], [7.907, 7.099, 15.909], [7.383, 8.146, 18.556], [5.05, 4.225, 17.259], [7.954, 2.592, 14.748], [10.043, 9.544, 12.842], [1.012, 8.595, 15.276], [4.146, 0.398, 17.802], [3.888, 5.415, 14.75], [1.871, 7.936, 20.084], [2.09, 10.131, 15.108], [1.927, 8.114, 16.074], [8.396, 9.533, 19.239], [7.04, 10.959, 14.623], [7.642, 8.202, 15.624], [7.403, 3.108, 19.323], [7.5, 1.521, 14.7]]}, "run_times": ["melt and quench of 2 cells with the learned potential PET-MAD, 64 runs (167 atoms): 2,160 to 5,905 s each on 4 vCPUs (AMD EPYC, Intel Xeon).", "r²SCAN relaxation, 125 runs (167 atoms): 148 to 845 s each on 16 vCPUs (AMD EPYC, Intel Xeon).", "HSE06 single point, 4 runs (167 atoms): 375 to 515 s each on 16 vCPUs (AMD EPYC)."]}